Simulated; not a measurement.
{"formula": "TmTe", "space_group": "Fm-3m", "property": "a calculation that gave no result", "of": "the optical frequencies, with the atoms that move in each", "method": {"name": "lattice dynamics at Γ, starting from the crystal as relaxed in PBE0", "program": "our DFT code", "in_general": "The harmonic frequencies at the zone centre of the primitive cell are calculated in the ground state's own method and magnetic order, for a metal or an insulator. They leave out the longitudinal shift, anharmonicity and the rest of the zone, so they can't show that a crystal is stable. Against 15 or more crystals' measurements, r²SCAN's and HSE06's highest frequency was typically 2 or 3% off, more if soft. Our DFT code gives the force constants, or VASP the forces on displaced atoms, from which our own scripts take them. The scripts impose the crystal's symmetry and the acoustic sum rule, and find the modes.", "caveats": ["Our PAW files hold the 4f electrons of Tm in the core, as those of a trivalent ion, so its 4f moments and levels are left out unless a method treats that shell by name. The crystal may really hold Tm²⁺, and values for the trivalent ion would then be far off through no fault of the functionals."]}, "notes": ["Its times may leave out other runs that it had begun."], "structure": {"cell": {"a": 6.037}, "sites": [["Tm", "4a", 0, 0, 0], ["Te", "4b", 0.5, 0.5, 0.5]], "relaxed_in": "PBE0", "starting_structure": "a measured one from the Crystallography Open Database"}, "notes_on_the_results": {"notes": ["It was stopped before it finished."]}, "run_times": {"this_calculation": ["Our DFT code, PBE0 finite-difference Γ-point phonons with their ground state, unfinished (2 atoms, 15×15×15 k-mesh): 5.0 h on 16 vCPUs (AMD EPYC)."]}}